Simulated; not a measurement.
{"film": "amorphous SnO₂", "gas": "H₂", "method": "Plane-wave PAW DFT in VASP 6.6.1, at Γ, in fixed periodic cells with one neutral molecule or atom of the gas. The learned potential PET-MAD-S 1.6, with D3, proposed the sites and paths, and chose the optimiser's steps. Any structure here was then relaxed on r²SCAN+rVV10's own forces, with a cutoff of 400 eV and VASP's standard PAW datasets for most non-metals. Those settings also gave the vibrations, and leave multiple bonds such as N₂'s about 1% too long. Energies are single points at those structures, with more accurate datasets and a cutoff of 600 eV, in r²SCAN+rVV10, rev-vdW-DF2, PBE0-D3(BJ) and r²SCAN. The last lacks long-range dispersion, and any of them may prefer another site or path than the first's. Spin is assumed to be absent. Energies have no zero-point or thermal term, unless they say so.", "cells": "The film is modelled by 6 periodic cells, with no surface, which were chosen from 8 for a low energy and a wide gap. First the learned potential PET-MAD-S 1.6 quenched them from the melt at a median of about 60 K/ps, with springs to keep hot anions from pairing. r²SCAN, in an earlier build of our DFT code, then aged each by keeping whichever of over 100 local disturbances lowered it, and r²SCAN+rVV10 relaxed it to zero stress. This case tried 5 of them, with their atoms relaxed again in VASP.", "check_against_measurements": "This case has no verdict of its own. r²SCAN+rVV10's medians, with zero-point energy, were compared with measurements by marks that were set beforehand. Plain, melt-quenched amorphous SiO₂ passes, against silica glass. For He, Ne, H₂, O₂, Ar and N₂ the barriers to diffusion are off by 0.11 eV (14%) on average, and the permeabilities, at 200 to 1,000 °C, by a factor of 5. With Kr too, the permeabilities' activation energies are off by 0.16 eV (19%). Ar's barriers are too high, and O₂'s and N₂'s too low. SiO₂ of ordinary density that was built by bond switching is too open: its permeabilities are about 30 times too high, and their activation energies just miss their mark of 25%. A looser set of four barriers to diffusion, whose real films may differ from these cells, is off by 44%, and misses its mark of 35%. He's in amorphous ZrSiO₄ is within 1%, and water's is too low by under 10% in SiO₂ and by about a quarter in porous SiCOH, but H₂'s in hydrogenated carbon is six times too high. Against membranes that probably have pores or defects, with no mark, the activation energies of He and H₂ in SiC:H are six to eight times too high, and in the most methylated SiCOH, He's is about 20% too high and CO₂'s a third of the measured one. So a deposited film may pass a gas far more easily than these cells do.", "known_errors": "These are of the barrier to permeation in r²SCAN+rVV10, with percentages of the values' mean size. A case's cells scatter by 0.42 eV (37%) on average, as a standard deviation, so a median of five is itself rough. In cells of 22 films, nearly all of light elements, eight k-points or single points in a second code (our DFT code) each moved it by under 0.01 eV (under 1%) on average. Relaxing at the final settings moved it by 0.02 eV (1%), mostly through one cell that fell by a fifth. In the learned potential, eight copies of the cell with one molecule lowered it by 0.04 eV (3%) on average, and by up to 0.12 eV, in the 20 that converged. A harder search from another seed gave the same value, to 0.03 eV, in 24 of 28 cells, a lower one in two, a higher one in one, and no path in one. ", "film_alone": {"atoms_in_a_cell": {"O": 70, "Sn": 35}, "density_g_per_cm3": 6.69, "median_gap_at_Γ_eV": {"r²SCAN+rVV10": 1.2, "rev-vdW-DF2": 0.68, "PBE0-D3(BJ)": 2.98, "r²SCAN": 1.22}}, "definitions": "A cell's path is the lowest that was found on which the gas can go on without end, in any one direction, through the periodic film. A window is a narrow place between two voids, and a top is a maximum of the energy along a path. The barrier to permeation is the highest top's energy minus the free gas's, and is negative where the whole path lies below that. The barrier to diffusion is that top's energy minus the cell's lowest site's, for a gas that has come to equilibrium among the sites. The gas has to stay whole, with no new covalent bond, though it may bind to a metal's ion, and H₂O, NH₃, HF and H₂ to any cation. Nothing here includes pinholes, cracks, grain boundaries, pores wider than a cell or transport after a reaction, any of which can carry far more in a real film. The potential searched the windows, dropping any hop in which the gas reacts, and it alone shows that a path joins up. DFT converged those of its tops that could be the highest, and their rivals, and then relaxed to both sides of the highest. A ring is a loop of the film's bonds at that top. The gas is followed in straight lines from the top to the minima on both sides, and may cross the smallest ring well before or after the top, which counts only if that ring is still whole. A larger ring is also named if one was found around the gas at the top. A top's lowest vibration is taken for the one along the path, and is left out. The gas's vibrations are harmonic, with the film held. One whose force constant is negative or under 0.05 eV/Å² is listed as soft, and is raised to that wherever it's used. The film's strain energy is that of its atoms as they stand, with the gas taken away, minus the relaxed film's. Two of the film's atoms count as bonded up to 0.33 Å beyond their covalent radii's sum, but not a metal to a metal, Si or Ge, nor two cations that only share an edge. A bond is listed as broken or made only if their distance also changes by more than 0.5 Å.", "cells_with_a_value": 5, "doubts": ["Some of these results are doubtful; see the notes after them."], "median_barrier_to_permeation_eV": {"r²SCAN+rVV10": 1.97, "rev-vdW-DF2": 2.04, "PBE0-D3(BJ)": 1.93, "r²SCAN": 2.09}, "methods_with_dispersion_agree_on_that": {"on_the_sign": true, "spread_eV": 0.11, "as_a_percent_of_r²SCAN+rVV10's": 6}, "median_barrier_to_diffusion_eV": {"r²SCAN+rVV10": 1.76, "rev-vdW-DF2": 1.61, "PBE0-D3(BJ)": 1.79, "r²SCAN": 1.76}, "r²SCAN+rVV10's_medians_with_the_gas's_zero-point_energy_eV": {"permeation": 2.16, "diffusion": 1.79}, "rough_permeability": {"about": "By transition-state theory at each cell's highest top alone: (kT/h) × (q_top/q_gas) × exp(−E/kT) × L²/(3V) ÷ RT. E is the barrier to permeation with no zero-point energy, L the path's repeat and V the cell's volume. q_top is the partition function of the gas's vibrations there, less the lowest, and q_gas the free ideal gas's in a unit volume, both from the bottoms of their wells. Every method takes r²SCAN+rVV10's vibrations. For a dilute gas, the flux through a film is this times the difference in pressure, divided by the thickness. It leaves out other paths and tops, tunnelling, the film's own motion and any change in the film on heating. It's therefore uncertain by a power of ten at best, and by many where the barrier is high, the film is cold or the cells differ.", "median_log10_of_mol_per_m_s_Pa": {"25 °C": {"r²SCAN+rVV10": -49.3, "rev-vdW-DF2": -50.4, "PBE0-D3(BJ)": -49.0, "r²SCAN": -51.5}, "200 °C": {"r²SCAN+rVV10": -36.2, "rev-vdW-DF2": -36.8, "PBE0-D3(BJ)": -36.0, "r²SCAN": -37.6}, "400 °C": {"r²SCAN+rVV10": -29.6, "rev-vdW-DF2": -29.9, "PBE0-D3(BJ)": -29.5, "r²SCAN": -30.6}}, "r²SCAN+rVV10's_in_each_cell": {"25 °C": [-49.1, -59.4, -38.8, -49.3, -66.7], "200 °C": [-36.0, -42.5, -29.5, -36.2, -47.0], "400 °C": [-29.3, -34.0, -24.8, -29.6, -37.0]}}, "by_cell": {"cell 1": {"search": "The potential tried 71 windows and relaxed 36 hops among 31 sites, in 26,219 force calls. The path repeats after 11.1 Å. DFT was run at 3 of its 7 tops, and at 1 of rival paths.", "highest_top": {"energy_above_the_free_gas_eV": {"r²SCAN+rVV10": 1.97, "rev-vdW-DF2": 2.04, "PBE0-D3(BJ)": 1.85, "r²SCAN": 2.09}, "r²SCAN+rVV10": {"it_is": "a converged saddle", "zero-point_energy_above_the_free_gas's_eV": 0.19, "gas's_wavenumbers_per_cm": [440, 740, 780, 1190, 4250], "gas's_bonds_Å": [0.742], "nearest_contacts_Å": "H···O 1.82, H···O 2.04, H···O 2.10, H···O 2.17, H···O 2.23, H···Sn 2.37", "gas's_Bader_charge": 0.0, "from_its_centre_to_the_untouched_film's_nearest_atom_Å": 1.57, "film's_largest_move_Å": "O 1.03", "film's_strain_energy_eV": 0.58, "part_of_that_which_stays_once_the_film_is_relaxed_without_the_gas_eV": 0.04, "film's_bonds_changed": {"made": {"Sn–O": 1}}, "gas's_atoms_from_its_centre_Å": "H 0.29 -0.24 0.02; H -0.29 0.24 -0.02", "film's_atoms_within_4_Å_of_that_centre": "O 0.40 -0.80 1.75; O -0.54 0.26 -2.05; O -2.05 -0.98 0.35; O 1.96 1.23 -0.01; O -0.96 2.21 -0.14; Sn 0.68 1.94 -1.37; Sn -1.50 -1.43 -1.59; Sn 1.55 0.90 2.04; Sn -1.57 -0.55 2.40; Sn -2.23 1.61 -1.74; O 1.53 -3.07 0.76; O -2.60 1.32 1.99; O 3.15 -0.26 1.60; O -0.04 0.90 3.45; O -3.14 -0.17 -2.02; O -1.24 -3.39 -1.10; Sn 0.85 -2.60 2.65; O -0.68 2.67 -2.67; O -0.81 -3.44 1.69; Sn 3.95 0.55 -0.17"}}, "barrier_to_diffusion_eV": {"r²SCAN+rVV10": 1.76, "rev-vdW-DF2": 1.57, "PBE0-D3(BJ)": 1.79, "r²SCAN": 1.76}, "the_step_across_that_top_in_r²SCAN+rVV10": {"gas's_move_Å": 3.5, "film's_largest_move_Å": 0.5, "smallest_ring_found_that_the_gas_passes_through": "Sn₄O₄", "top_above_the_minima_on_its_two_sides,_at_the_relaxations'_settings_eV": [1.76, 0.99]}}, "cell 2": {"search": "The potential tried 72 windows and relaxed 81 hops among 44 sites, in 54,370 force calls. The path repeats after 11.0 Å. DFT was run at 2 of its 12 tops, and at 4 of rival paths.", "highest_top": {"energy_above_the_free_gas_eV": {"r²SCAN+rVV10": 2.54, "rev-vdW-DF2": 2.56, "PBE0-D3(BJ)": 2.46, "r²SCAN": 2.67}, "r²SCAN+rVV10": {"it_is": "a converged saddle", "zero-point_energy_above_the_free_gas's_eV": 0.22, "gas's_wavenumbers_per_cm": [550, 830, 1060, 1190, 4270], "gas's_bonds_Å": [0.743], "nearest_contacts_Å": "H···O 1.95, H···O 2.00, H···O 2.07, H···Sn 2.09, H···O 2.14, H···O 2.17", "gas's_Bader_charge": -0.01, "from_its_centre_to_the_untouched_film's_nearest_atom_Å": 1.63, "film's_largest_move_Å": "O 0.92", "film's_strain_energy_eV": 1.03, "film's_bonds_changed": "none", "gas's_atoms_from_its_centre_Å": "H 0.06 -0.26 -0.25; H -0.06 0.26 0.25", "film's_atoms_within_4_Å_of_that_centre": "O 1.12 1.59 -0.55; Sn -2.02 -0.23 -0.40; O -1.28 -1.09 1.47; O -0.95 -1.61 -1.34; O 1.74 -1.48 0.28; O -1.51 1.70 0.63; O 1.36 0.51 1.87; Sn 0.72 -1.29 2.18; Sn 2.60 0.43 0.14; O -1.44 1.04 -2.03; Sn 0.57 -2.74 -0.80; Sn 0.11 2.97 0.42; Sn 0.55 1.61 -2.52; O 2.52 0.16 -1.94; O 0.18 -3.21 1.36; O -0.22 3.40 -1.55; O -3.74 0.40 0.58; O -3.32 -1.90 -0.34; O 0.33 2.95 2.48; O 0.95 0.09 -3.81; O 3.01 2.16 1.38"}}, "barrier_to_diffusion_eV": {"r²SCAN+rVV10": 2.08, "rev-vdW-DF2": 2.08, "PBE0-D3(BJ)": 1.99, "r²SCAN": 2.06}, "the_step_across_that_top_in_r²SCAN+rVV10": {"gas's_move_Å": 4.7, "film's_largest_move_Å": 1.2, "smallest_ring_found_that_the_gas_passes_through": "Sn₄O₄", "top_above_the_minima_on_its_two_sides,_at_the_relaxations'_settings_eV": [1.2, 0.74]}}, "cell 3": {"search": "The potential tried 71 windows and relaxed 20 hops among 26 sites, in 21,212 force calls. The path repeats after 11.1 Å. DFT was run at 3 of its 5 tops, and at 0 of rival paths.", "highest_top": {"energy_above_the_free_gas_eV": {"r²SCAN+rVV10": 1.38, "rev-vdW-DF2": 1.43, "PBE0-D3(BJ)": 1.29, "r²SCAN": 1.51}, "r²SCAN+rVV10": {"it_is": "a converged saddle", "zero-point_energy_above_the_free_gas's_eV": 0.16, "gas's_wavenumbers_per_cm": [510, 620, 820, 920, 4100], "gas's_bonds_Å": [0.749], "nearest_contacts_Å": "H···O 1.70, H···O 2.17, H···O 2.20, H···O 2.22, H···O 2.34, H···Sn 2.56", "gas's_Bader_charge": -0.01, "from_its_centre_to_the_untouched_film's_nearest_atom_Å": 1.66, "film's_largest_move_Å": "O 0.39", "film's_strain_energy_eV": 0.43, "film's_bonds_changed": "none", "gas's_atoms_from_its_centre_Å": "H -0.33 0.14 0.10; H 0.33 -0.14 -0.10", "film's_atoms_within_4_Å_of_that_centre": "O -1.64 0.14 1.20; O 0.33 1.55 -1.54; O 0.23 -2.32 0.16; O 2.40 0.08 0.52; Sn -0.94 -1.67 1.80; O 1.75 -0.56 -1.92; Sn 0.04 -0.17 -2.82; Sn 2.31 1.40 -1.08; Sn 2.23 -1.85 -0.37; O -0.10 2.69 1.28; O -1.51 -1.33 -2.21; Sn -1.73 1.83 2.09; O 0.53 -1.05 3.06; O -2.31 -2.36 0.39; Sn -0.20 3.33 -0.70; Sn -1.25 -3.04 -1.13; Sn 2.46 -0.39 2.56; O -1.59 1.02 -3.33; O 1.91 3.38 -0.38; O 2.96 -2.16 1.57"}}, "barrier_to_diffusion_eV": {"r²SCAN+rVV10": 1.3, "rev-vdW-DF2": 1.31, "PBE0-D3(BJ)": 1.2, "r²SCAN": 1.29}, "the_step_across_that_top_in_r²SCAN+rVV10": {"gas's_move_Å": 3.9, "film's_largest_move_Å": 0.5, "smallest_ring_found_that_the_gas_passes_through": "Sn₅O₅", "top_above_the_minima_on_its_two_sides,_at_the_relaxations'_settings_eV": [1.02, 0.34]}}, "cell 4": {"search": "The potential tried 73 windows and relaxed 44 hops among 36 sites, in 36,048 force calls. The path repeats after 10.7 Å. DFT was run at 4 of its 10 tops, and at 0 of rival paths.", "highest_top": {"energy_above_the_free_gas_eV": {"r²SCAN+rVV10": 1.95, "rev-vdW-DF2": 1.92, "PBE0-D3(BJ)": 1.93, "r²SCAN": 2.08}, "r²SCAN+rVV10": {"it_is": "a converged saddle", "zero-point_energy_above_the_free_gas's_eV": 0.21, "gas's_wavenumbers_per_cm": [660, 930, 990, 1060, 4180], "gas's_bonds_Å": [0.746], "nearest_contacts_Å": "H···O 1.87, H···O 1.87, H···O 2.18, H···Sn 2.20, H···O 2.28, H···O 2.42", "gas's_Bader_charge": -0.02, "from_its_centre_to_the_untouched_film's_nearest_atom_Å": 1.82, "film's_largest_move_Å": "O 0.87", "film's_strain_energy_eV": 0.57, "part_of_that_which_stays_once_the_film_is_relaxed_without_the_gas_eV": 0.14, "film's_bonds_changed": {"broken": {"Sn–O": 1}, "made": {"Sn–O": 1}}, "gas's_atoms_from_its_centre_Å": "H 0.03 -0.11 -0.36; H -0.03 0.11 0.35", "film's_atoms_within_4_Å_of_that_centre": "O -1.49 1.18 0.82; O 1.05 -1.29 -1.39; O 1.29 1.76 -0.22; Sn 0.76 -2.05 0.37; O -1.24 -1.79 0.72; O 0.73 -1.25 2.22; O -1.96 0.28 -1.79; Sn -2.66 -0.36 0.07; Sn -0.50 2.67 -0.28; Sn 2.17 0.36 -1.69; Sn 2.44 1.59 1.42; O 0.77 1.86 2.60; O -0.01 2.42 -2.35; O 3.39 0.62 -0.13; Sn -1.32 1.98 2.66; Sn -1.44 -1.76 2.83; O 2.80 -2.29 0.86; O 1.29 0.22 -3.52; O -1.56 0.14 3.51; O -3.33 -1.18 1.80; O -0.84 -2.00 -3.33"}}, "barrier_to_diffusion_eV": {"r²SCAN+rVV10": 1.7, "rev-vdW-DF2": 1.61, "PBE0-D3(BJ)": 1.71, "r²SCAN": 1.7}, "the_step_across_that_top_in_r²SCAN+rVV10": {"gas's_move_Å": 3.1, "film's_largest_move_Å": 0.5, "smallest_ring_found_that_the_gas_passes_through": "Sn₄O₄", "top_above_the_minima_on_its_two_sides,_at_the_relaxations'_settings_eV": [0.4, 0.69]}}, "cell 5": {"search": "The potential tried 72 windows and relaxed 31 hops among 26 sites, in 29,859 force calls. The path repeats after 15.5 Å. DFT was run at 1 of its 11 tops, and at 3 of rival paths.", "highest_top": {"energy_above_the_free_gas_eV": {"r²SCAN+rVV10": 3.0, "rev-vdW-DF2": 2.96, "PBE0-D3(BJ)": 2.93, "r²SCAN": 3.12}, "r²SCAN+rVV10": {"it_is": "a converged saddle", "zero-point_energy_above_the_free_gas's_eV": 0.21, "gas's_wavenumbers_per_cm": [370, 900, 1030, 1410, 4120], "gas's_bonds_Å": [0.749], "nearest_contacts_Å": "H···O 1.79, H···Sn 1.98, H···O 1.99, H···O 2.06, H···O 2.16, H···O 2.26", "gas's_Bader_charge": 0.04, "from_its_centre_to_the_untouched_film's_nearest_atom_Å": 1.6, "film's_largest_move_Å": "O 0.43", "film's_strain_energy_eV": 0.9, "film's_bonds_changed": "none", "gas's_atoms_from_its_centre_Å": "H -0.04 -0.23 -0.29; H 0.04 0.23 0.29", "film's_atoms_within_4_Å_of_that_centre": "O 1.60 0.31 -0.75; Sn -1.72 -0.50 0.81; O 0.16 -1.19 1.68; O -1.62 0.87 -1.03; O -1.09 1.10 1.91; Sn 0.24 1.80 -1.66; O -1.14 -2.21 -0.18; O 0.68 2.64 0.17; Sn 0.62 0.29 2.92; Sn 0.54 -2.91 0.82; Sn 2.63 1.86 0.11; O 2.20 1.38 2.02; O 2.28 -2.42 -0.15; O -0.21 0.76 -3.29; Sn 3.10 -0.97 -1.26; O 0.68 -2.14 -2.79; O -3.48 -1.14 -0.03; Sn -2.33 0.33 -2.88; O 2.28 2.37 -1.89; O -2.40 -1.30 2.64"}}, "barrier_to_diffusion_eV": {"r²SCAN+rVV10": 3.15, "rev-vdW-DF2": 3.08, "PBE0-D3(BJ)": 3.11, "r²SCAN": 3.14}, "the_step_across_that_top_in_r²SCAN+rVV10": {"gas's_move_Å": 3.5, "film's_largest_move_Å": 0.7, "smallest_ring_found_that_the_gas_passes_through": "Sn₄O₄", "top_above_the_minima_on_its_two_sides,_at_the_relaxations'_settings_eV": [2.02, 0.92]}}}, "notes_on_the_results": {"doubts": ["The gas broke up or bonded to the film in 112 of the learned potential's 1352 relaxations to a site, and in r²SCAN+rVV10's runs at 4 of 38 sites and tops. Those runs are left out. Many starts force it into tight places, so that share isn't a likelihood. Such a reaction could hold it more tightly, or carry it through in another form. A path also has to go round any hop in which it reacts, which can make the barrier far higher.", "The search in cell 2 stopped at its limit, so a lower path is more likely to have been missed there."]}, "run_times": ["r²SCAN+rVV10 relaxation and vibrations of the free gas, in VASP (2 atoms): 198 s on 16 vCPUs (AMD EPYC).", "single points in r²SCAN+rVV10, then rev-vdW-DF2, then r²SCAN, then PBE0-D3(BJ), in VASP, 16 runs (2 to 107 atoms): 162 to 11,822 s each on 16 vCPUs (AMD EPYC, Intel Xeon).", "r²SCAN+rVV10 relaxation of the film alone, in VASP, 12 runs (105 atoms): 371 to 1,741 s each on 16 vCPUs (AMD EPYC, Intel Xeon).", "the search for sites and paths with the learned potential PET-MAD-S 1.6, 5 runs (107 atoms): 3,847 to 10,522 s each on 16 vCPUs (AMD EPYC, Intel Xeon).", "r²SCAN+rVV10 relaxation of the gas at a site, in VASP, 17 runs (107 atoms): 323 to 905 s each on 16 vCPUs (AMD EPYC, Intel Xeon).", "r²SCAN+rVV10 search for the saddle at a top, in VASP, 21 runs (107 atoms): 775 to 2,859 s each on 16 vCPUs (AMD EPYC, Intel Xeon).", "r²SCAN+rVV10 relaxations from both sides of the highest top, in VASP, 5 runs (107 atoms): 2,640 to 4,283 s each on 16 vCPUs (AMD EPYC, Intel Xeon).", "single points in r²SCAN+rVV10, in VASP, 10 runs (105 atoms): 631 to 1,793 s each on 16 vCPUs (AMD EPYC, Intel Xeon).", "r²SCAN+rVV10 vibrations of the gas in the held film, in VASP, 10 runs (107 atoms): 1,085 to 2,283 s each on 16 vCPUs (AMD EPYC, Intel Xeon)."]}